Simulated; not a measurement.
{"conductor": "Ta (bcc)", "space_group": "Im-3m (229)", "shape": "a free-standing (111) film", "atoms_in_the_bare_cut's_repeat": "Ta7", "nominal_thickness_nm_at_r²SCAN's_lattice": 0.67, "series": ["The (111) films of Ta (bcc)", "Conductors' bare films of about 0.7 nm in thickness"], "about": "The ballistic conductance counts the channels that are open along the current, with the atoms at rest. It's the most that this perfect periodic structure could pass, with ideal contacts, and isn't a resistivity: a real line conducts far less once it's longer than a mean free path, and roughness can scatter its surface's states most.", "method": "Plane-wave PAW DFT in VASP, in r²SCAN, PBEsol, RPBE and PBEsol+SOC, at 450 eV, with the datasets Ta_pv, about 15 Å of vacuum and no dipole correction. The structure is r²SCAN's, and in PBEsol and RPBE it's scaled evenly to that method's own bulk volume, without being relaxed again. PBEsol+SOC adds spin–orbit coupling to PBEsol's converged potential, without further self-consistency. The self-consistent run, which gives the work function, has a Gaussian smearing of 0.06 eV, and k-points that span 60 Å or more. In its fixed potential we took the bands and their slopes at 308 k-points in r²SCAN, on a mesh that is 2 times as fine near the Fermi level. Our own script then continued each level linearly across its cell of that mesh, found the chemical potential at 300 K, and averaged the number of open channels over the electrons' energies. The bulk's values are calculated likewise, along the same direction. The nominal thickness is that of a layer that holds the conductor's atoms at the bulk's mean volume for an atom. The excess energy is at 0 K, over as much of the bulk crystal as its atoms make. 1 fΩ m² is 10⁻¹⁵ Ω m², and one quantum is 77.5 µS.", "structure_found_by": "It's a flat cut through the crystal. It keeps r²SCAN's bulk lattice along its plane, in the shortest repeat. PBEsol relaxed all its atoms, both as cut and from a shaken start with no symmetry. The shaken one ended no lower, to within 4 meV, so r²SCAN then relaxed the other. Longer repeats and other packings weren't searched, so it needn't be the lowest form, and a real film might reconstruct or break up. r²SCAN's relaxation has 0.1 eV of smearing, and k-points that span 40 Å or more. With those it also tried a start with parallel moments and one with mixed signs. The cell is 0.087 eV lower with moments, so it was relaxed again with them, and the other methods start from those. Each method's final run also started from larger moments, whose state is taken, with no further relaxation, if it's over 3 meV lower. Another magnetic order may be lower still.", "tests": "Our sums gave free electrons' exact conductance within 1% in one, two and three dimensions, but they can miscount at a node or a small gap, usually upwards, unless the mesh there is very fine. Several metals' bulk conductances are within about 1% of those that a second code, our DFT code, gave by another method, and CoSi's and CuAl2's within 3%. A finer mesh moved most tested bulks' by at most about 1%. In seven films, of Cu, Ru, Mo, NiAl, MoP, CoSi and NbAs, a cutoff of 600 eV, 5 Å more vacuum, denser k-points or a finer mesh for the bands moved r²SCAN's conductance by at most 1.1%, its excess energy by 0.4% and its work function by 0.03 eV (0.7%). ", "lab_check": "The conductance hasn't been checked against measurements. The work functions missed our check, on 24 clean faces of ten elements, in films of 1.5 nm or more, against Derry, Kern and Worth's recommended values (as arXiv:1902.07811 quotes them). On average r²SCAN's were 0.28 eV (5.9%) off, PBEsol's 0.20 eV (4.2%) and RPBE's 0.41 eV (8.7%), mostly too low, where our mark was 5%. Their changes between faces were 38 to 43% off, against a mark of 35%, though about 89% had the right sign.", "doubts": ["Some of these results are doubtful; see the notes after them."], "results": {"r²SCAN": {"ballistic_conductance_along": {"[10-1]": {"in_quanta_of_2e2_over_h_per_nm_of_width": 4.07, "per_area_of_the_cross_section_per_fOhm_m2": 0.472, "the_bulk's_per_fOhm_m2": 1.7, "over_the_bulk's": 0.277, "quanta_with_the_chemical_potential_shifted_by_eV": {"-0.2": 5.82, "-0.1": 4.82, "+0.1": 4.43, "+0.2": 6.12}, "percent_in_the_up_spin": 52, "conductivity_over_the_bulk's_if_all_states_had_one_lifetime": 0.164}, "[1-21]": {"in_quanta_of_2e2_over_h_per_nm_of_width": 4.04, "per_area_of_the_cross_section_per_fOhm_m2": 0.468, "the_bulk's_per_fOhm_m2": 1.72, "over_the_bulk's": 0.273, "quanta_with_the_chemical_potential_shifted_by_eV": {"-0.2": 5.81, "-0.1": 4.83, "+0.1": 4.41, "+0.2": 6.18}, "percent_in_the_up_spin": 52, "conductivity_over_the_bulk's_if_all_states_had_one_lifetime": 0.164}}, "density_of_states_at_the_chemical_potential_per_eV_and_atom_of_the_conductor": 0.55, "the_bulk's_density_of_states": 1.22, "work_function_eV": 3.85, "excess_energy_eV_per_atom": 1.003, "excess_energy_per_nominal_surface_J_m2": 2.97, "moments_in_the_atoms'_spheres_muB": {"least": -0.21, "most": 0.42, "sum": 1.01}}, "PBEsol": {"lengths_scaled_by": 0.992, "ballistic_conductance_along": {"[10-1]": {"in_quanta_of_2e2_over_h_per_nm_of_width": 6.05, "per_area_of_the_cross_section_per_fOhm_m2": 0.707, "the_bulk's_per_fOhm_m2": 1.79, "over_the_bulk's": 0.394, "quanta_with_the_chemical_potential_shifted_by_eV": {"-0.2": 6.6, "-0.1": 6.58, "+0.1": 6.06, "+0.2": 4.96}, "conductivity_over_the_bulk's_if_all_states_had_one_lifetime": 0.183}, "[1-21]": {"in_quanta_of_2e2_over_h_per_nm_of_width": 5.9, "per_area_of_the_cross_section_per_fOhm_m2": 0.69, "the_bulk's_per_fOhm_m2": 1.81, "over_the_bulk's": 0.381, "quanta_with_the_chemical_potential_shifted_by_eV": {"-0.2": 6.66, "-0.1": 6.48, "+0.1": 6.0, "+0.2": 4.96}, "conductivity_over_the_bulk's_if_all_states_had_one_lifetime": 0.183}}, "density_of_states_at_the_chemical_potential_per_eV_and_atom_of_the_conductor": 1.1, "the_bulk's_density_of_states": 1.26, "work_function_eV": 3.85, "excess_energy_eV_per_atom": 1.014, "excess_energy_per_nominal_surface_J_m2": 3.05, "moments_in_the_atoms'_spheres_muB": "none"}, "RPBE": {"lengths_scaled_by": 1.0092, "ballistic_conductance_along": {"[10-1]": {"in_quanta_of_2e2_over_h_per_nm_of_width": 6.01, "per_area_of_the_cross_section_per_fOhm_m2": 0.69, "the_bulk's_per_fOhm_m2": 1.68, "over_the_bulk's": 0.41, "quanta_with_the_chemical_potential_shifted_by_eV": {"-0.2": 6.07, "-0.1": 6.32, "+0.1": 6.34, "+0.2": 4.89}, "conductivity_over_the_bulk's_if_all_states_had_one_lifetime": 0.182}, "[1-21]": {"in_quanta_of_2e2_over_h_per_nm_of_width": 5.89, "per_area_of_the_cross_section_per_fOhm_m2": 0.676, "the_bulk's_per_fOhm_m2": 1.7, "over_the_bulk's": 0.398, "quanta_with_the_chemical_potential_shifted_by_eV": {"-0.2": 6.12, "-0.1": 6.23, "+0.1": 6.28, "+0.2": 4.94}, "conductivity_over_the_bulk's_if_all_states_had_one_lifetime": 0.182}}, "density_of_states_at_the_chemical_potential_per_eV_and_atom_of_the_conductor": 1.24, "the_bulk's_density_of_states": 1.33, "work_function_eV": 3.62, "excess_energy_eV_per_atom": 0.906, "excess_energy_per_nominal_surface_J_m2": 2.63, "moments_in_the_atoms'_spheres_muB": "none"}, "PBEsol+SOC": {"lengths_scaled_by": 0.992, "ballistic_conductance_along": {"[10-1]": {"in_quanta_of_2e2_over_h_per_nm_of_width": 5.77, "per_area_of_the_cross_section_per_fOhm_m2": 0.674, "the_bulk's_per_fOhm_m2": 1.8, "over_the_bulk's": 0.374, "quanta_with_the_chemical_potential_shifted_by_eV": {"-0.2": 6.44, "-0.1": 6.32, "+0.1": 5.02, "+0.2": 4.51}, "conductivity_over_the_bulk's_if_all_states_had_one_lifetime": 0.162}, "[1-21]": {"in_quanta_of_2e2_over_h_per_nm_of_width": 5.64, "per_area_of_the_cross_section_per_fOhm_m2": 0.659, "the_bulk's_per_fOhm_m2": 1.82, "over_the_bulk's": 0.362, "quanta_with_the_chemical_potential_shifted_by_eV": {"-0.2": 6.52, "-0.1": 6.23, "+0.1": 5.03, "+0.2": 4.52}, "conductivity_over_the_bulk's_if_all_states_had_one_lifetime": 0.162}}, "density_of_states_at_the_chemical_potential_per_eV_and_atom_of_the_conductor": 1.16, "the_bulk's_density_of_states": 1.3}}, "agreement_on_the_conductance_per_area": {"[10-1]": {"range_across_methods_as_percent_of_their_mean": 37, "it_is": "below the bulk's in every method"}, "[1-21]": {"range_across_methods_as_percent_of_their_mean": 35, "it_is": "below the bulk's in every method"}}, "inside_the_film": {"about": "In r²SCAN. The shares of the conductance along [10-1] weigh each state by its projections on the atoms' spheres, which favour d orbitals.", "layers": 7, "spacings_of_the_top_layers_in_the_bulk_and_here_A": [[0.955, 0.723], [0.955, 0.799], [0.955, 1.034]], "percent_of_the_conductance_by_layer_from_the_top": [["Ta", 15.8], ["Ta", 16.9], ["Ta", 11.3], ["Ta", 11.8], ["Ta", 11.3], ["Ta", 16.9], ["Ta", 15.8]]}, "structure_in_r²SCAN": {"repeat_A": [[4.6793, 0.0, 0.0], [2.3396, 4.0524, 0.0]], "currents'_directions": {"[10-1]": [1.0, 0.0, 0.0], "[1-21]": [0.0, -1.0, 0.0]}, "atoms_A": [["Ta", 0.0, 0.0, 7.794], ["Ta", 4.679, 2.702, 8.518], ["Ta", 2.34, 1.351, 9.316], ["Ta", 0.0, 0.0, 10.35], ["Ta", 4.679, 2.702, 11.384], ["Ta", 2.34, 1.351, 12.182], ["Ta", 0.0, 0.0, 12.906]], "their_moments_muB": [0.44, 0.27, -0.2, 0.06, -0.2, 0.27, 0.44]}, "notes_on_the_results": {"doubts": ["It has moments in r²SCAN, unlike the bulk in these runs. r²SCAN tends to overestimate a metal's moments, so they may be too large or spurious.", "The methods differ by over half on the largest moment, which is part of their spread."]}, "run_times": ["r²SCAN relaxation of a bulk crystal, in VASP, 2 runs (1 atoms): 11 to 31 s each on 16 vCPUs (AMD EPYC, Intel Xeon).", "r²SCAN bands of a bulk crystal, in VASP (1 atoms): 319 s on 16 vCPUs (Intel Xeon).", "PBEsol relaxation of a bulk crystal, in VASP, 2 runs (1 atoms): 5 to 12 s each on 16 vCPUs (AMD EPYC, Intel Xeon).", "PBEsol bands of a bulk crystal, in VASP (1 atoms): 77 s on 16 vCPUs (AMD EPYC).", "RPBE relaxation of a bulk crystal, in VASP, 2 runs (1 atoms): 8 to 14 s each on 16 vCPUs (AMD EPYC).", "RPBE bands of a bulk crystal, in VASP (1 atoms): 88 s on 16 vCPUs (AMD EPYC).", "PBEsol bands with spin–orbit coupling of a bulk crystal, in VASP (1 atoms): 309 s on 16 vCPUs (Intel Xeon).", "PBEsol relaxation of a film, in VASP, 2 runs (7 atoms): 95 to 347 s each on 16 vCPUs (Intel Xeon).", "r²SCAN relaxation of a film, in VASP, 2 runs (7 atoms): 152 to 569 s each on 16 vCPUs (AMD EPYC).", "r²SCAN single point of a film, in VASP, 3 runs (7 atoms): 339 to 1,004 s each on 16 vCPUs (AMD EPYC, Intel Xeon).", "r²SCAN bands of a film, in VASP (7 atoms): 4,256 s on 16 vCPUs (AMD EPYC).", "r²SCAN single point of a bulk crystal, in VASP (1 atoms): 76 s on 16 vCPUs (Intel Xeon).", "PBEsol bands of a film, in VASP (7 atoms): 2,212 s on 16 vCPUs (AMD EPYC).", "PBEsol single point of a film, in VASP (7 atoms): 80 s on 16 vCPUs (AMD EPYC).", "PBEsol single point of a bulk crystal, in VASP (1 atoms): 23 s on 16 vCPUs (AMD EPYC).", "RPBE bands of a film, in VASP (7 atoms): 2,879 s on 16 vCPUs (AMD EPYC).", "RPBE single point of a film, in VASP (7 atoms): 325 s on 16 vCPUs (Intel Xeon).", "RPBE single point of a bulk crystal, in VASP (1 atoms): 25 s on 16 vCPUs (AMD EPYC).", "PBEsol bands with spin–orbit coupling of a film, in VASP (7 atoms): 5,034 s on 16 vCPUs (AMD EPYC)."]}